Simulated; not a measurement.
{"formula": "Ir3Si2", "space_group": "P-3m1", "property": "shifts of the vibrations at Γ with pressure", "method": {"name": "harmonic modes at Γ, from force constants by perturbation theory in r²SCAN, in cells with 2% less and more volume, with the shape and atoms relaxed", "program": "The DFT code, with our own scripts for the modes and their slopes", "known_error": "In our only test on a metal, Sb, the slope was nearly twice the measured one, while in 14 insulators without moments, half of 62 measured slopes, all under 10 cm⁻¹ per GPa, were met within 0.4."}, "notes": ["A Grüneisen parameter is −d ln ν/d ln V, and a slope is that times the frequency over the bulk modulus, both at zero pressure and 0 K.", "In our tests, two codes' Grüneisen parameters differed by up to 0.15 for lines above 170 cm⁻¹, and mostly by up to 0.4 for those from 90 to 150, and none under 90 was compared. For a line near 90 cm⁻¹ that pressure softens fast, they were −5.9 and −4.4.", "In our tests on 20 non-magnetic metals in r²SCAN, 1.5 times the k-points along each axis changed the highest line's Grüneisen parameter by 3% or less in 18, and by 10 and 14% in the other two.", "The k-points can move a metal's low modes far: in our tests a denser mesh raised one by half in one metal, and made a large imaginary one real in another.", "The values leave out spin–orbit coupling."], "caution": "Some of these results are doubtful; see the notes after them.", "structure": {"cell": {"a": 3.976, "c": 5.152}, "sites": [["Ir", "1a", 0, 0, 0], ["Ir", "2d", "1/3", "2/3", 0.3272], ["Si", "2d", "1/3", "2/3", 0.7952]], "relaxed_in": "r²SCAN", "starting_structure": "a calculated one from the Open Quantum Materials Database"}, "values": {"highest_mode_slope_cm-1_per_GPa": 2.2, "highest_mode_gruneisen_parameter": 1.44, "least_gruneisen_parameter_of_modes_from_50_cm-1": 1.41, "modes": [{"frequency_cm-1": 143, "symmetry": "Eg", "allowed_in": "Raman", "gruneisen_parameter": 1.8, "slope_cm-1_per_GPa": 1.0, "kinetic_energy_and_motion": "Ir 91%"}, {"frequency_cm-1": 160, "symmetry": "Eu", "allowed_in": "infrared", "gruneisen_parameter": 3.1, "slope_cm-1_per_GPa": 1.9, "kinetic_energy_and_motion": "Ir 99%"}, {"frequency_cm-1": 166, "symmetry": "A2u", "allowed_in": "infrared", "gruneisen_parameter": 1.9, "slope_cm-1_per_GPa": 1.2, "kinetic_energy_and_motion": "Ir 92%"}, {"frequency_cm-1": 177, "symmetry": "A1g", "allowed_in": "Raman", "gruneisen_parameter": 1.77, "slope_cm-1_per_GPa": 1.2, "kinetic_energy_and_motion": "Ir 98%"}, {"frequency_cm-1": 285, "symmetry": "A2u", "allowed_in": "infrared", "gruneisen_parameter": 2.84, "slope_cm-1_per_GPa": 3.1, "kinetic_energy_and_motion": "Si 83%, Ir 17%; stretches Ir–Si"}, {"frequency_cm-1": 333, "symmetry": "A1g", "allowed_in": "Raman", "gruneisen_parameter": 1.72, "slope_cm-1_per_GPa": 2.2, "kinetic_energy_and_motion": "Si 98%; stretches Ir–Si"}, {"frequency_cm-1": 358, "symmetry": "Eu", "allowed_in": "infrared", "gruneisen_parameter": 1.41, "slope_cm-1_per_GPa": 1.9, "kinetic_energy_and_motion": "Si 90%; stretches Ir–Si"}, {"frequency_cm-1": 389, "symmetry": "Eg", "allowed_in": "Raman", "gruneisen_parameter": 1.44, "slope_cm-1_per_GPa": 2.2, "kinetic_energy_and_motion": "Si 91%; stretches Ir–Si"}], "bulk_modulus_GPa": 258, "percent_change_of_axes_for_1_percent_of_volume": {"a": 0.22, "c": 0.56}}, "ground_state": {"method": "r²SCAN", "program": "dft", "energy_above_hull_meV_per_atom": 0, "magnetic_order": "none"}, "notes_on_the_results": {"notes": ["If it's really a metal, free electrons largely hide the infrared lines.", "A separate calculation of its harmonic spectrum, by frozen waves, found no imaginary mode at its own wavevectors."]}, "run_times": {"this_property": ["r²SCAN relaxation in a fixed cell, 7 runs (5 atoms, 1,470 k-points): from 4 s (3 steps) to 17 s (4 steps) on 16 vCPUs, summing to 58 s.", "r²SCAN DFPT Γ-point phonons with their ground state, 3 runs (5 atoms, 1,470 k-points): 66 to 97 s each on 16 vCPUs, summing to 3.9 min.", "Together these used 77 vCPU-minutes."]}}